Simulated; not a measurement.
{"formula": "ScMnGe", "space_group": "P-62m", "property": "altermagnetism and spin splitting", "method": {"name": "r²SCAN", "program": "dft", "known_error": "Its classing of a given order agreed with a second analysis for all 137 antiferromagnets in our tests, so it is as sure as the calculated order and structure."}, "notes": ["The remaining notes are on the crystal's structure and ground state.", "r²SCAN can give a metal moments that are too large, or that the real one lacks, and can choose the wrong order.", "r²SCAN's large moments on Mn made several metals' volumes over 5% too large in our tests."], "caution": "The crystal's structure or ground state is in some doubt; see the notes after the results.", "structure": {"cell": {"a": 6.726, "c": 3.965}, "sites": [["Sc", "3f", 0.4185, 0, 0], ["Mn", "3g", 0.7582, 0, 0.5], ["Ge", "1a", 0, 0, 0], ["Ge", "2d", "1/3", "2/3", 0.5]], "relaxed_in": "r²SCAN", "starting_structure": "a calculated one from the Materials Project"}, "values": {"is_altermagnet": false, "largest_spin_moment_within_a_sphere_μB": 3.55}, "ground_state": {"method": "r²SCAN", "program": "dft", "energy_above_hull_meV_per_atom": 0, "magnetic_order": "antiferromagnetic"}, "notes_on_the_results": {"notes": ["In the calculated order, spins are opposed in 2/3 of the Mn–Mn pairs at 2.82 Å and in none at 3.97 Å. The real crystal's pattern can be another.", "It isn't an altermagnet, since a translation takes one spin's atoms to the other's, which makes the two spins' bands the same at every k-point. None of the orders that were searched is one.", "The remaining notes are on the crystal's structure and ground state.", "In its magnetic order, a distortion strains the crystal by up to 0.4% and shifts atoms by up to 0.03 Å, which is averaged out in the structure that is given."]}}